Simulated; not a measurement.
{"material": "amorphous Ge₃₉Sn₈Te₅₃", "family": "infrared chalcogenide glasses", "design": {"base": "Te", "second": "Ge", "second_percent": 39, "third": "Sn", "third_percent": 8, "fourth": null, "fourth_percent": 0}, "nominal_atomic_percent": {"Ge": 39.0, "Sn": 8.0, "Te": 53.0}, "method": "One cell of this glass, which learned potentials quenched from the melt and DFT then relaxed. One cell's values scatter about the glass's. The melts were cooled under a load, which was chosen to bring six trial glasses near their measured densities. So fast a quench leaves more disorder than a real glass has, and the composition may really crystallise or unmix. VASP then calculated the cells in r²SCAN+rVV10 at one k-point, without spin. A learned potential proposes how the ions follow a strain or a field, and directions in which it slides are pinned. That can leave one cell's modulus a fifth too high. The moduli are Voigt's averages, an upper bound. Neighbours are counted within 0.4 Å of the sum of their covalent radii but not across four-membered rings, and their means are over the atoms. The mean bond length averages each kind of bond's median. The formation energy is from the elements' crystals and molecules, with no correction. The electrons' responses are plain r²SCAN's. The spectrum is of independent electrons on a finer mesh, with the empty bands raised by HSE06's shift. Tauc's line is fitted where α is 100,000 to 400,000 per cm. The index is at 1550 nm, from that spectrum alone. The index leaves out the defects' absorption, below the Tauc gap or under 0.25 eV in r²SCAN. A nearly gapless cell's index can be a fifth from the others'.", "check_against_measurements": {"summary": "Against measurements on chalcogenide films and glasses, this method's mean error, and its root-mean-square error in a change, were: density 3% low and 4% (32 cases, and 1 with no value); Young's modulus 14% low and 20% (32 cases); index 7% high and 11% (18 cases); dielectric constant κ 4% high and 24% (8 cases, and 2 with no value); Tauc gap 22% low and 29% (27 cases). Over amorphous materials of all sorts, they were 1% high and 2% for 50 bond lengths, and 1% high and 13% for 53 coordination numbers. Between like materials the Tauc gap did no better than predicting no change. There were too few cases to judge dielectric constant κ. No formation energy or thermal conductivity was compared.", "properties": {"density": {"bar": "met", "least_change_taken_as_resolved": "10%"}, "Young's modulus": {"bar": "missed, with an error in a change of 20%, against a bar of 13% and 44% for predicting no change", "least_change_taken_as_resolved": "22%"}, "refractive index": {"bar": "missed, with an error in a change of 11%, against a bar of 3.5% and 22% for predicting no change", "least_change_taken_as_resolved": "13%"}, "mean bond length": {"bar": "missed, with an error in a change of 2.7% among films, against a bar of 2% and 22% for predicting no change", "least_change_taken_as_resolved": "4%"}, "mean coordination number": {"bar": "missed, with an error in a change of 13% (15% among films), against a bar of 10% and 69% for predicting no change", "least_change_taken_as_resolved": "17%"}}, "failed": {"Tauc gap, between like materials": "an error in a change of 29%, against a bar of 9% and 24% for predicting no change"}}, "atoms_in_the_cell": {"Ge": 39, "Sn": 8, "Te": 53}, "density_g_per_cm3": 5.552, "youngs_modulus_gpa": 26.573, "mean_coordination": 2.9, "mean_bond_length_angstrom": 2.754, "formation_energy_ev_per_atom": 0.018, "bulk_modulus_gpa": 21.092, "shear_modulus_gpa": 10.299, "failures": [], "structure_from_the_learned_potential": {"cubic_cell_side_angstrom": 14.653, "positions_angstrom": {"Ge": [[6.336, 8.718, 10.77], [0.288, 11.364, 11.86], [12.562, 4.551, 5.147], [1.42, 12.579, 7.763], [10.338, 7.188, 6.006], [10.164, 11.157, 5.915], [10.839, 4.968, 1.942], [10.571, 0.718, 1.045], [13.222, 2.772, 12.889], [14.027, 12.917, 4.689], [8.485, 11.861, 12.859], [8.387, 11.238, 8.266], [9.872, 10.365, 10.101], [4.324, 4.578, 5.204], [8.502, 0.498, 4.938], [5.388, 3.07, 2.07], [0.809, 7.822, 1.104], [14.121, 0.17, 0.484], [12.797, 11.367, 13.213], [4.199, 8.205, 6.358], [1.848, 5.152, 5.0], [4.569, 11.573, 6.021], [6.883, 1.082, 2.902], [12.725, 12.105, 8.431], [13.418, 3.837, 1.43], [0.721, 11.531, 0.664], [14.493, 4.919, 3.421], [4.235, 7.336, 2.472], [7.479, 14.629, 8.909], [9.602, 7.092, 8.449], [11.327, 8.743, 1.486], [12.725, 5.149, 9.197], [0.149, 7.55, 13.322], [0.829, 4.816, 11.719], [3.964, 12.725, 11.34], [11.999, 12.734, 0.645], [9.854, 1.741, 6.71], [3.789, 9.802, 14.474], [2.352, 5.811, 8.559]], "Sn": [[3.08, 0.727, 4.966], [10.367, 2.693, 10.202], [2.2, 1.101, 10.127], [6.266, 2.327, 9.676], [4.054, 14.559, 0.623], [4.215, 6.046, 12.954], [8.208, 4.593, 13.329], [7.812, 12.054, 2.468]], "Te": [[7.429, 8.694, 8.248], [9.968, 4.936, 4.568], [3.632, 13.664, 8.47], [10.742, 5.617, 11.172], [11.608, 8.833, 9.025], [0.32, 10.675, 9.249], [5.426, 3.623, 14.126], [2.372, 9.852, 2.072], [6.94, 12.455, 10.298], [12.866, 1.473, 2.565], [2.312, 5.722, 1.291], [12.375, 8.795, 13.366], [11.496, 0.896, 13.102], [13.358, 11.177, 2.407], [7.664, 14.402, 0.692], [1.765, 7.737, 5.538], [10.139, 13.223, 4.034], [3.182, 4.129, 10.542], [5.169, 5.947, 7.27], [12.861, 10.848, 6.033], [1.403, 13.632, 12.304], [6.802, 13.816, 6.463], [5.589, 9.466, 4.577], [5.694, 8.026, 0.242], [2.036, 9.355, 12.426], [6.035, 5.355, 3.31], [8.593, 3.662, 7.977], [6.518, 6.033, 11.078], [1.523, 13.74, 1.947], [4.573, 0.643, 11.822], [0.012, 6.804, 10.065], [10.955, 12.339, 11.494], [14.207, 14.325, 7.65], [8.659, 9.201, 12.154], [2.876, 2.498, 2.613], [1.675, 11.479, 5.406], [1.203, 3.788, 7.148], [8.136, 1.985, 11.881], [4.043, 9.983, 8.213], [0.727, 2.479, 14.338], [12.4, 2.404, 6.633], [12.912, 6.79, 6.518], [12.188, 5.058, 13.582], [5.295, 2.297, 5.981], [9.752, 9.067, 4.246], [9.124, 3.045, 1.322], [9.846, 10.995, 0.622], [5.14, 11.966, 14.104], [10.119, 14.502, 8.562], [13.695, 7.425, 3.027], [9.364, 6.93, 0.939], [5.008, 13.801, 3.385], [13.944, 2.851, 10.414]]}}, "structure_relaxed_by_dft": {"cubic_cell_side_angstrom": 14.665, "positions_angstrom": {"Ge": [[6.351, 8.749, 10.947], [0.29, 11.502, 11.863], [12.579, 4.65, 5.127], [1.352, 12.552, 7.815], [10.275, 7.27, 6.028], [9.967, 11.227, 5.836], [10.842, 4.997, 1.924], [10.552, 0.688, 1.093], [13.273, 2.742, 12.943], [14.003, 12.969, 4.668], [8.551, 12.036, 12.904], [8.216, 11.265, 8.202], [9.865, 10.518, 10.039], [4.376, 4.493, 5.315], [8.352, 0.471, 4.943], [5.459, 3.081, 2.14], [0.883, 7.812, 1.073], [14.16, 0.125, 0.46], [12.829, 11.376, 13.244], [4.234, 8.092, 6.362], [1.899, 5.022, 4.939], [4.455, 11.457, 6.234], [6.872, 1.008, 2.863], [12.635, 12.266, 8.468], [13.403, 3.755, 1.395], [0.757, 11.522, 0.717], [14.516, 4.853, 3.367], [4.277, 7.365, 2.516], [7.461, 14.65, 8.907], [9.646, 7.128, 8.519], [11.245, 8.727, 1.577], [12.926, 5.029, 9.051], [0.215, 7.59, 13.28], [0.866, 4.823, 11.785], [3.998, 12.817, 11.293], [12.101, 12.758, 0.668], [9.816, 1.789, 6.6], [3.878, 9.879, 14.498], [2.307, 5.877, 8.534]], "Sn": [[3.055, 0.614, 4.989], [10.47, 2.637, 10.122], [2.322, 1.31, 9.907], [6.306, 2.459, 9.677], [3.915, 0.01, 0.629], [4.357, 6.086, 13.059], [8.26, 4.423, 13.436], [7.648, 11.994, 2.313]], "Te": [[7.39, 8.667, 8.399], [9.99, 4.996, 4.554], [3.624, 13.593, 8.439], [10.886, 5.561, 10.976], [11.611, 8.901, 9.081], [0.181, 10.665, 9.315], [5.461, 3.526, 14.194], [2.47, 9.848, 2.094], [6.925, 12.471, 10.384], [12.861, 1.4, 2.561], [2.409, 5.712, 1.31], [12.452, 8.801, 13.347], [11.493, 0.905, 13.159], [13.379, 11.141, 2.47], [7.605, 14.409, 0.6], [1.838, 7.627, 5.426], [9.937, 13.237, 3.915], [3.241, 4.239, 10.554], [5.245, 5.884, 7.353], [12.675, 10.982, 6.056], [1.404, 13.796, 12.176], [6.801, 13.642, 6.485], [5.687, 9.451, 4.697], [5.819, 8.126, 0.298], [2.055, 9.456, 12.421], [6.079, 5.336, 3.391], [8.624, 3.677, 7.968], [6.702, 6.037, 11.252], [1.476, 13.737, 2.032], [4.528, 0.765, 11.763], [0.028, 6.776, 10.088], [11.007, 12.448, 11.495], [14.242, 14.386, 7.681], [8.703, 9.364, 12.163], [2.956, 2.469, 2.701], [1.553, 11.405, 5.472], [1.081, 3.822, 7.159], [8.212, 1.897, 11.814], [3.856, 9.771, 8.289], [0.797, 2.479, 14.404], [12.381, 2.414, 6.51], [12.842, 6.849, 6.581], [12.224, 5.067, 13.516], [5.265, 2.168, 6.076], [9.697, 9.102, 4.151], [9.112, 2.985, 1.45], [9.902, 11.042, 0.648], [5.143, 12.092, 14.115], [10.121, 14.499, 8.392], [13.702, 7.34, 2.898], [9.304, 6.909, 0.843], [5.006, 13.771, 3.312], [14.055, 2.784, 10.481]]}}, "run_times": ["melt and quench on a learned NEP in LAMMPS, and an anneal on PET-MAD-S 1.6, 6 runs (100 atoms): 862 to 1,307 s each on 4 vCPUs (AMD EPYC, Intel Xeon).", "r²SCAN+rVV10 relaxation in VASP, 6 runs (100 atoms): 350 to 1,597 s each on 16 vCPUs (AMD EPYC, Intel Xeon).", "a step, with no result, 4 runs: 56 to 72 s each on 16 vCPUs (Intel Xeon).", "r²SCAN+rVV10 elastic constants in VASP, 6 runs (100 atoms): 606 to 1,033 s each on 16 vCPUs (AMD EPYC, Intel Xeon).", "HSE06 levels in VASP, 4 runs (100 atoms): 178 to 338 s each on 16 vCPUs (AMD EPYC, Intel Xeon).", "r²SCAN optical spectrum in VASP, 4 runs (100 atoms): 369 to 575 s each on 16 vCPUs (AMD EPYC, Intel Xeon)."]}